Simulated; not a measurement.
{"formula": "Ag6(BO4)(SO4)", "space_group": "I4_1/amd", "property": "relaxed structure and formation energy", "method": {"name": "r²SCAN", "program": "dft", "known_error": "On oxides and halides in our tests, it missed measured formation enthalpies by 0.07 eV per atom and volumes by 1% on average. Its competing phases and elements may have used any of our builds. Put on one zero, their energies agreed within 0.13 meV per atom in nine of ten, but about one magnetic run in fifty ended in another state."}, "notes": ["A learned potential took the relaxation's first steps, and DFT finished it. No distortion of lower symmetry was looked for, except any that an order of spins or orbitals brings, so the crystal may be unstable against one.", "The hull is built from a list of measured and predicted phases of these elements, in the same method. Most of those were relaxed by a learned potential and then loosely by DFT, which in a few left the potential's cell as it was.", "In our tests the cohesive energies of 22 transition metals missed by 0.4 eV per atom on average, and a compound carries its elements' errors in proportion.", "A label such as Ag1 counts that element's sites, in the structure's order.", "Our list of phases has no other structure of this formula, so none was compared."], "caution": "Some of these results are doubtful; see the notes after them.", "structure": {"origin_choice": 2, "cell": {"a": 6.911, "c": 16.885}, "sites": [["Ag", "8e", 0, 0.25, 0.1143], ["Ag", "16f", 0.1954, 0, 0], ["B", "4a", 0, 0.75, 0.125], ["S", "4b", 0, 0.25, 0.375], ["O", "16h", 0, 0.0717, 0.8255], ["O", "16h", 0, 0.0752, 0.4258]], "relaxed_in": "r²SCAN", "before_relaxation": {"source": "a guess, made by putting other elements into another crystal's structure, and relaxing or resizing it with learned potentials", "space_group": "I4_1/amd", "origin_choice": 2, "cell": {"a": 6.882, "c": 17.031}, "sites": [["Ag", "8e", 0, 0.25, 0.1147], ["Ag", "16f", 0.1957, 0, 0], ["B", "4a", 0, 0.75, 0.125], ["S", "4b", 0, 0.25, 0.375], ["O", "16h", 0, 0.0708, 0.8258], ["O", "16h", 0, 0.0745, 0.4255]]}}, "values": {"formation_energy_eV_per_atom": -0.918, "energy_above_hull_meV_per_atom": 0, "cohesive_energy_eV_per_atom": 3.99, "band_gap_eV": 0.0, "states_at_fermi_level_per_eV_per_atom": 0.28, "unenhanced_sommerfeld_coefficient_mJ_per_K2_per_mol_of_atoms": 0.65, "density_g_per_cm3": 6.74, "volume_Å3_per_atom": 12.6, "magnetic_order": "none", "dimensions_of_bonding": 3, "is_polar": false, "nearest_neighbours_Å": {"S–O": 1.48, "B–O": 1.49, "Ag–O": 2.15}, "neighbours": {"Ag1": "4 O (2 at 2.44 and 2 at 2.48 Å) and 4 Ag at 2.92 Å", "Ag2": "4 O (2 at 2.15 and 2 at 2.50 Å, the nearest two 174° apart) and 3 Ag (1 at 2.70 and 2 at 2.92 Å) [AgO₄, with angles of 66, 85, 100 and 174°]", "B": "4 O at 1.49 Å", "S": "4 O at 1.48 Å", "O1": "1 B at 1.49 Å and 3 Ag (2 at 2.15 and 1 at 2.44 Å)", "O2": "1 S at 1.48 Å and 3 Ag (1 at 2.48 and 2 at 2.50 Å)"}, "lowest_mixture_of_other_formulas": [{"formula": "Ag3SO4", "space_group": "Fm-3m", "share_of_atoms": 0.5, "formation_energy_eV_per_atom": -0.901, "structure_is_from": "our own calculations"}, {"formula": "AgO", "space_group": "P2_1/c", "share_of_atoms": 0.25, "formation_energy_eV_per_atom": -0.156, "structure_is_from": "the Materials Project"}, {"formula": "Ag3B5O9", "space_group": "P2_12_12_1", "share_of_atoms": 0.177, "formation_energy_eV_per_atom": -1.956, "structure_is_from": "the Materials Project"}, {"formula": "Ag3BO3", "space_group": "R-3c", "share_of_atoms": 0.073, "formation_energy_eV_per_atom": -1.028, "structure_is_from": "the Materials Project"}], "energy_above_that_mixture_meV_per_atom": -7}, "notes_on_the_results": {"notes": ["The states at the Fermi level are averaged over about 0.1 eV. Its bands overlap so little that this average may be what gives it most of them, so they and the Sommerfeld coefficient are only rough.", "Through its 4 O, Ag1 shares edges with 4 Ag, and corners with 2 B and 2 S. Through its 4 O, Ag2 shares edges with 3 Ag, and corners with 2 Ag (Ag–O–Ag 107°), 2 B and 2 S. Through its 4 O, B shares corners with 12 Ag. Through its 4 O, S shares corners with 12 Ag.", "The formation energy is relative to fcc Ag, α-rhombohedral B, orthorhombic S₈ and O₂ molecules.", "The relaxed crystal is itself among the listed phases, one built by analogy with a form of Ag₆SiSO₈.", "No lower state came from starting with parallel or opposed spins. The first, coarse run had moments, which died in the relaxation.", "It has no gap, as the valence and conduction bands overlap, by at least 0.18 eV.", "By the formula's charges, there are holes on its Ag or its anions, which r²SCAN may spread too far. So the real crystal may have moments or a gap, as most other salts with such holes do in our calculations."]}, "run_times": {"relaxation_and_ground_state": ["The learned potential PET-MAD, first guess at the structure, which DFT may not use (32 atoms): 16 s on 4 vCPUs (AMD EPYC).", "r²SCAN single point, 3 runs (32 atoms): from 23 s (75 k-points, light settings) to 72 s (32 k-points, spin-polarised) on 4 vCPUs (Intel Xeon), summing to 2.0 min.", "r²SCAN single point, 16 runs: from 7 s (32 atoms, 75 k-points, spin-polarised, light settings) to 54 s (64 atoms, 32 k-points, spin-polarised, light settings) on 16 vCPUs, summing to 5.0 min.", "r²SCAN relaxation, 2 runs (32 atoms, 147 k-points, spin-polarised, 6 steps): 28 to 29 s each on 16 vCPUs (AMD EPYC).", "r²SCAN single point with band energies, 3 runs (32 atoms, 147 k-points): from 13 s (bands at 20 k-points) to 61 s (bands at 184 k-points) on 16 vCPUs, summing to 2.1 min.", "Together these used 2.3 vCPU-hours."]}}